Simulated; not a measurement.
{"formula": "Ta3W", "space_group": "Fm-3m", "property": "thermal expansion", "method": {"name": "the quasi-harmonic approximation to first order (Grüneisen's relation), by finite displacements in r²SCAN", "program": "The DFT code for the forces and stresses, with our own scripts for the phonons and their sums", "known_error": "In our test of r²SCAN on 24 metals, mostly elements, the mean coefficient near 300 K was typically 10% from the measured one, and nine in ten were within 27%."}, "notes": ["The phonons are frozen waves at 2 special wavevectors, in supercells of up to 16 atoms, with the crystal pulled and pushed by up to 0.8%.", "The modes and the stiffness are kept as at 0 K, so above 300 K a real crystal's coefficient usually rises further than these do.", "The full quasi-harmonic approximation, which lets the crystal soften as it swells and here, as a simplification, takes each frequency as a straight line in the strain, is no surer than the first order.", "In our test, a finer set of wavevectors typically moved the Grüneisen parameter of a group of modes by under 0.1, but by up to 0.4, and its mean frequency by up to 6%.", "The listed modes are at the volume of 0 K, and their Grüneisen parameters are for pressure from all sides. A single mode's is less sure than a group's, above all at a low frequency.", "Left out are defects, melting and other changes of phase, and any anharmonicity beyond the modes' shift with strain.", "A mean coefficient is over the directions, and at one temperature unless a range is named. The bulk moduli are Reuss's bound. Those at 0 and 300 K are the static lattice's at those temperatures' volumes, so they have only the softening that comes from swelling. The modes are grouped by frequency, and their Grüneisen parameters are weighted by heat capacity. Those, the thermal pressures and any compliances are at the volume of 0 K with zero-point motion, and the mean coefficient is the thermal pressure over three times the modulus there.", "Wavevectors q are in the reciprocal axes of the conventional cell.", "The values leave out spin–orbit coupling."], "caution": "The crystal's structure or ground state is in some doubt; see the notes after the results.", "structure": {"cell": {"a": 6.526}, "sites": [["Ta", "4a", 0, 0, 0], ["Ta", "8c", 0.25, 0.25, 0.25], ["W", "4b", 0.5, 0.5, 0.5]], "relaxed_in": "r²SCAN", "starting_structure": "an ordered model of a disordered alloy, made by putting other elements into a structure from the Materials Project or the Crystallography Open Database and relaxing it with the learned potential PET-OMat"}, "values": {"mean_linear_expansion_at_300_K_1e-6_per_K": 6.0, "mean_linear_expansion_by_temperature_1e-6_per_K": {"100 K": 4.5, "200 K": 5.7, "300 K": 6.0, "400 K": 6.2, "500 K": 6.3, "700 K": 6.4, "1000 K": 6.6, "1300 K": 6.7}, "mean_linear_expansion_from_300_to_1000_K_1e-6_per_K": 6.4, "fully_quasi_harmonic_expansion_at_300_K_1e-6_per_K": 6.2, "electrons_part_of_expansion_1e-6_per_K": 0.1, "mean_gruneisen_parameter_at_300_K": 1.74, "mean_frequency_by_third_of_the_modes_cm-1": {"lowest": 95, "middle": 137, "highest": 166}, "gruneisen_parameter_by_third_of_the_modes": {"lowest": 1.5, "middle": 1.7, "highest": 2.1}, "part_of_mean_expansion_by_third_of_the_modes_1e-6_per_K": {"lowest": 1.7, "middle": 1.9, "highest": 2.3}, "thermal_pressure_at_300_K_MPa_per_K": 4.1, "zero_point_swelling_percent_of_volume": 0.18, "volume_at_300_K_Å3_per_atom": 17.47, "density_at_300_K_g_per_cm3": 17.26, "static_bulk_modulus_GPa": 228, "bulk_modulus_at_0_K_GPa": 226, "bulk_modulus_at_300_K_GPa": 224, "heat_capacity_at_constant_pressure_at_300_K_J_per_K_mol_atoms": 25.0, "specific_heat_at_300_K_J_per_g_K": 0.138, "electrons_part_of_heat_capacity_J_per_K_mol_atoms": 0.7, "calculated_wavevectors": [{"at": "q = (1/4, 1/4, 1/4)", "percent_of_zone": 25.0, "modes_as_cm-1_and_gruneisen_parameter": [[43, 1.6], [43, 1.6], [88, 1.8], [122, 1.4], [128, 1.7], [128, 1.7], [154, 2.2], [154, 2.2], [156, 1.6], [171, 2.01], [177, 1.87], [177, 1.87]]}, {"at": "q = (3/4, 1/4, 1/4)", "percent_of_zone": 75.0, "modes_as_cm-1_and_gruneisen_parameter": [[85, 1.7], [92, 1.4], [112, 1.4], [121, 1.3], [124, 1.5], [135, 1.4], [142, 1.8], [145, 2.0], [153, 1.5], [163, 2.2], [168, 2.0], [172, 2.36]]}]}, "ground_state": {"method": "r²SCAN", "program": "dft", "energy_above_hull_meV_per_atom": 24, "magnetic_order": "none"}, "notes_on_the_results": {"notes": ["The wavevectors were chosen by the learned potentials PET-OMAD and PET-MAD, which give 8.1 and 6.4 × 10⁻⁶/K for the mean coefficient, on structures that the potentials relaxed and DFT didn't. In our tests such a set typically missed a denser one's mean coefficient by 1%, and one time in ten by 4%.", "No mode at these wavevectors has a negative Grüneisen parameter.", "In DFT the crystal has no imaginary mode at the wavevectors that were calculated for these numbers, near the volume that zero-point motion gives it. The electrons are smeared by 0.25 eV, which can hide an instability that comes from states near the Fermi level. The crystal is stable throughout the zone in the learned potentials PET-OMAD, PET-MAD and PET-OMat, on structures that the potentials relaxed and DFT didn't.", "A separate calculation of its harmonic spectrum, by frozen waves, found no imaginary mode at its own wavevectors.", "The remaining notes are on the crystal's structure and ground state.", "The crystal lies 24 meV per atom above another structure of this formula, one from Alexandria in space group Immm."]}, "run_times": {"this_property": ["The learned potential PET-OMAD, relaxation, and quasi-harmonic phonons in supercells (4-atom unit cell): 51 s on 4 vCPUs (AMD EPYC).", "The learned potential PET-MAD, relaxation, and quasi-harmonic phonons in supercells (4-atom unit cell): 46 s on 4 vCPUs (AMD EPYC).", "The learned potential PET-OMat, relaxation, and quasi-harmonic phonons in supercells (4-atom unit cell): 50 s on 4 vCPUs (AMD EPYC).", "r²SCAN single point, 6 runs (4 atoms, 2,000 k-points): 7 to 10 s each on 4 vCPUs (AMD EPYC), summing to 51 s.", "r²SCAN single point, 12 runs (16 atoms, 112 k-points): 21 to 27 s each on 16 vCPUs (AMD EPYC), summing to 4.6 min.", "Together these used 87 vCPU-minutes."]}}